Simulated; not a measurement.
{"material": "amorphous Ga₃₂In₂₄Sn₂₄Zn₂₀ oxide", "nominal_atomic_percent": {"Ga": 12.7, "In": 9.52, "O": 60.32, "Sn": 9.52, "Zn": 7.94}, "how_its_cells_were_made": "The learned potential PET-MAD-S 1.6 cooled 6 melts of about 99 atoms (starting temperature 3200 to 4100 K) at 71 to 89 K/ps, with its pressure corrected to DFT's, to 45% of their starting temperature, and then to 300 K in a few ps. VASP, in r²SCAN+rVV10 without spin, then relaxed each glass's atoms and volume at 0 K. Springs kept the hot anions from pairing. So fast a quench leaves more disorder than a real glass has, and the composition may really crystallise or unmix.", "cell": "Number 6 of 6. One cell's values scatter about the glass's.", "atoms_in_the_cell": {"Ga": 12, "In": 10, "O": 60, "Sn": 10, "Zn": 7}, "structure": {"method": "A learned potential's quench, last relaxed in r²SCAN+rVV10 by our DFT code.", "cubic_cell_side_angstrom": 10.689, "positions_angstrom": {"Ga": [[0.66, 9.51, 7.71], [7.57, 2.4, 8.41], [4.24, 3.06, 9.14], [3.29, 7.67, 7.09], [6.11, 2.84, 1.65], [3.2, 3.52, 1.47], [4.24, 2.29, 4.36], [4.97, 4.72, 6.4], [7.32, 2.49, 5.44], [2.99, 5.15, 4.22], [0.65, 0.31, 0.96], [5.48, 0.83, 10.42]], "In": [[8.1, 7.5, 3.05], [1.98, 8.46, 2.09], [3.27, 9.2, 9.75], [6.98, 0.34, 3.19], [9.96, 10.21, 4.19], [5.01, 7.92, 4.29], [5.15, 6.11, 1.44], [0.99, 2.54, 3.37], [8.4, 10.51, 9.3], [0.31, 7.27, 5.31]], "O": [[6.5, 1.83, 7.01], [7.18, 1.45, 9.96], [3.53, 7.0, 8.87], [2.49, 2.72, 8.81], [6.74, 4.56, 1.18], [7.83, 4.21, 8.69], [10.3, 1.42, 10.58], [9.26, 6.56, 9.41], [0.08, 0.83, 2.68], [4.62, 6.51, 6.4], [0.11, 3.19, 7.88], [9.96, 3.64, 2.91], [7.06, 9.73, 7.81], [2.1, 4.24, 2.91], [0.91, 2.69, 5.42], [3.24, 8.43, 5.42], [0.09, 9.2, 1.28], [1.04, 9.02, 4.01], [5.55, 0.76, 1.71], [7.02, 7.19, 4.79], [8.33, 9.55, 3.12], [5.19, 9.73, 10.37], [6.07, 9.65, 5.36], [1.76, 5.73, 5.43], [4.59, 3.25, 2.69], [4.78, 2.59, 0.17], [1.22, 6.46, 1.52], [1.3, 7.85, 7.14], [1.22, 5.06, 9.42], [4.15, 6.24, 3.35], [8.21, 9.18, 0.17], [3.66, 9.41, 3.21], [8.82, 3.38, 6.12], [8.93, 6.58, 1.27], [6.62, 4.36, 5.71], [3.7, 4.95, 0.41], [4.64, 1.17, 8.68], [3.72, 0.79, 6.04], [5.99, 1.71, 4.42], [7.68, 2.08, 2.24], [10.03, 5.82, 6.69], [1.69, 2.65, 0.88], [3.47, 7.71, 0.76], [4.18, 9.23, 7.77], [1.83, 10.42, 8.77], [5.01, 4.4, 8.22], [2.83, 1.26, 3.62], [9.02, 1.3, 8.01], [0.74, 0.03, 6.18], [9.73, 4.15, 0.29], [9.88, 9.2, 8.73], [8.79, 1.07, 5.06], [3.79, 3.8, 5.32], [9.41, 8.72, 5.74], [6.35, 6.61, 10.28], [1.1, 7.77, 9.82], [9.91, 6.56, 3.68], [6.17, 7.79, 2.23], [7.22, 6.8, 7.49], [2.4, 10.37, 0.85]], "Sn": [[10.4, 5.35, 2.12], [2.58, 10.2, 4.84], [7.52, 8.44, 6.32], [9.89, 8.11, 10.54], [5.4, 0.01, 7.07], [2.37, 6.31, 10.44], [0.71, 3.11, 9.8], [8.16, 5.15, 6.84], [10.15, 1.83, 6.47], [8.03, 5.35, 10.46]], "Zn": [[5.44, 6.43, 8.56], [0.87, 4.36, 6.47], [2.7, 1.1, 7.78], [9.3, 2.45, 1.38], [6.43, 8.49, 0.37], [3.77, 0.26, 2.03], [0.24, 6.44, 8.36]]}}, "density": {"method": "The volume that VASP's r²SCAN+rVV10 gave after the learned potential's quench.", "known_error": "It was 4% from the measured density (root mean square) in 45 oxide glasses and dense films.", "g_per_cm3": 6.24}, "thermal_conductivity": {"method": "Calculated by the harmonic theory of Allen and Feldman, in r²SCAN+rVV10 without spin, by our plane-wave PAW DFT code. That relaxed the cell's atoms again at its volume, to 0.003 eV/Å, and found its force constants by perturbation theory, at 500 eV and Γ. They were interpolated to 4×4×4 wavevectors, with the long-ranged forces of the Born charges. A mode's diffusivity sums its couplings to the others by the heat flux, and we gave that sum's delta function a Gaussian's standard deviation of 1.1 meV, which is four spacings of the lower half of the modes. The modes have Bose–Einstein statistics, and the structure is frozen at every temperature. Anharmonicity, the long free paths of sound waves, any electrons' heat and a film's interfaces are left out.", "known_error": "It usually reads low, and it failed its check on films. For about 55 bulk oxide glasses at room temperature, it gave a median 0.8 of the measured value, and 0.65 to 1.1 for eight in ten. About a quarter of those were measured as diffusivities, which we multiplied by our own heat capacities. For 19 oxide and nitride films the median was 0.8 too, but that range was 0.5 to 1.6, and it predicted the changes between one laboratory's films no better than assuming none. In–Zn and In–Ga–Zn oxides read 0.45 to 0.75, and no oxide of Hf or Zr could be checked. Other temperatures are nearly unchecked, and the cold values can be much lower still, as Si₃N₄'s was at 100 K.", "cautions": ["Some of these results are doubtful; see the notes after them."], "at_300_k_w_per_m_k": 0.798, "along_x_y_and_z_at_300_k_w_per_m_k": [0.788, 0.8, 0.804], "by_temperature_w_per_m_k": {"100 K": 0.444, "150 K": 0.586, "200 K": 0.683, "250 K": 0.75, "300 K": 0.798, "400 K": 0.856, "500 K": 0.887, "600 K": 0.906}, "notes_on_the_results": {"cautions": ["In this cell, the Bragg reflections are near or over our limit for a glass, so there may be some crystalline order."]}}, "dielectric_response": {"method": "Perturbation theory in r²SCAN+rVV10 by our DFT code, on a shifted 2×2×2 mesh, with the ions' part from the harmonic modes at Γ. One soft mode can dominate that part in a cell.", "known_error": "These weren't themselves checked against measurements. In 356 oxide cells both constants were a median 2% above those of a method in VASP, whose static constant erred by about 25% against measured oxides. That one was 1.6 to 1.8 times too high for five of nine films with much La or Zr, and only 0.4 to 0.6 of the four highest measured constants, those of Nb₂O₅, SrTa₂O₆, LaLuO₃ and a bismuth borate.", "electronic_dielectric_constant": 4.16, "static_dielectric_constant": 14.9, "mean_born_charges_e": {"Ga": 2.99, "In": 3.32, "O": -2.07, "Sn": 3.98, "Zn": 2.16}}, "run_times": ["r²SCAN+rVV10 relaxation, perturbation theory with a field and Allen–Feldman sums in our DFT code (99 atoms): 546 s on 16 vCPUs (AMD EPYC)."]}